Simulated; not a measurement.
{"formula": "K2TcF6", "space_group": "P-3m1", "property": "magnetic ordering temperature, exchange couplings and magnons", "method": {"name": "r²SCAN fit to collinear orders' energies, with a classical Monte Carlo", "program": "The DFT code and UppASD 6.0.2", "known_error": "On insulators in our tests, it came within a quarter of the measured ordering temperature for 8 of 17, and was mostly too high."}, "notes": ["These values belong to the calculated collinear order, which may well not be the real one, and another order would have others.", "The couplings are from the energies of collinear orders, with the relaxed crystal held. 14 runs were made, in cells of up to 36 atoms. The k-meshes have 18 to 36 points.", "The model leaves out anisotropy, which can hold a collinear order against a small gain.", "The Curie–Weiss temperature is much rougher than an ordering temperature, and can have the wrong sign where couplings compete.", "A coupling's neighbours are the number of such pairs that an atom of its first site has, on average.", "With the same couplings, quantum spins S would have mean-field and Curie–Weiss temperatures (S + 1)/S times as large as these classical ones.", "The remaining notes are on the crystal's structure and ground state.", "r²SCAN can choose the wrong magnetic order, or give one to a crystal that really has none."], "caution": "Some of these results are doubtful; see the notes after them.", "structure": {"cell": {"a": 5.792, "c": 4.582}, "sites": [["K", "2d", "1/3", "2/3", 0.2934], ["Tc", "1a", 0, 0, 0], ["F", "6i", 0.1625, 0.8375, 0.7696]], "relaxed_in": "r²SCAN", "starting_structure": "a measured one from the Crystallography Open Database"}, "values": {"neel_temperature_K": null, "mean_field_temperature_K": null, "curie_weiss_temperature_K": -7.5, "model_keeps_the_order": false, "magnon_bandwidth_meV": null, "mean_spins_with_what_they_induce_μB": {"Tc": 3.0}, "chief_couplings": [{"pair": "Tc–Tc", "distance_Å": 4.58, "neighbours": 2, "spins": "opposed", "J_meV": -0.23}, {"pair": "Tc–Tc", "distance_Å": 5.79, "neighbours": 6, "spins": "67% opposed", "J_meV": -0.25}, {"pair": "Tc–Tc", "distance_Å": 7.39, "neighbours": 12, "spins": "33% opposed", "J_meV": 0.0}]}, "ground_state": {"method": "r²SCAN", "program": "dft", "energy_above_hull_meV_per_atom": 0, "magnetic_order": "antiferromagnetic"}, "notes_on_the_results": {"notes": ["They are fitted to E = −Σ J e·e over pairs of unit vectors, so a positive J favours parallel spins. There are 4 couplings, out to 9.2 Å, which take in those of longer bonds. Of the couplings, 1 is too small to tell from none, and taken as none. The fit misses the energies by 0.00 meV per spin, where those energies span 1.4 meV per spin.", "All of one atom's couplings add up to: Tc +0.95 meV. In such a sum each counts as positive where it favours this order. In the model, parallel spins lie 1.4 meV per spin above this order, with the structure held.", "Cooled in UppASD, the model ends in a spiral or canted state, 0.12 meV per spin below this order. That gain is 20.7% of the cooled state's energy. In that state the Tc–Tc pairs at 5.79 Å that are parallel in this order have a mean cosine of −0.50, and the Tc–Tc pairs at 5.79 Å that are opposed in this order have a mean cosine of −0.50.", "In a classical Monte Carlo (UppASD) the cooled state orders at 2.7 K, against 4.6 K in mean field. Since that state isn't the collinear order that was calculated, neither of its temperatures is given as a value.", "The remaining notes are on the crystal's structure and ground state.", "Without a U, the gap in r²SCAN of a compound with moments on an open d shell can be several times too narrow."]}, "run_times": {"this_property": ["r²SCAN single point, 6 runs (18 atoms, 36 k-points, spin-polarised): 7 to 15 s each on 4 vCPUs (AMD EPYC), summing to 69 s.", "r²SCAN single point, 8 runs (36 atoms, spin-polarised): from 7 s (24 k-points) to 15 s (18 k-points) on 16 vCPUs (AMD EPYC), summing to 88 s.", "UppASD, classical Heisenberg Monte Carlo temperature scan with the model's ground state (2 spins and 20 couplings per cell, supercells of some thousands of spins): 29 s on 16 vCPUs (AMD EPYC).", "Together these used 36 vCPU-minutes."]}}